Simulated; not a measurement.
{"formula": "BaAgSb", "space_group": "P-6m2", "property": "Mössbauer parameters", "of": {"nucleus": "121Sb"}, "method": {"name": "r²SCAN+rVV10", "program": "dft", "known_error": "In our tests its isomer shifts missed 16 measured ones by 0.5 mm/s on average, and its quadrupole couplings missed 83 measured ones of various elements, three of them Sb's, by 10% in the median."}, "notes": ["The parameters are for atoms at rest. Velocities are for the γ ray of 37.13 keV. The coupling is eQVzz, for the ground level's tabulated quadrupole moment Q of −543 mb (Stone, IAEA, INDC(NDS)-0833, 2021).", "The isomer shift is against InSb, from the density at the nucleus by a straight line that is fitted to the measured shifts of 16 sites. In our tests that line put InSb itself at +0.47 mm/s, and not at zero. How well it ranks similar crystals hasn't been tested.", "Spin–orbit coupling is left out, which can move the gradients at and beside Sb. In our tests it moved some heavy elements' by next to nothing, and Bi's in Bi₂Se₃ by over half."], "caution": "The crystal's structure or ground state is in some doubt; see the notes after the results.", "values": {"sites": {"Sb": {"isomer_shift_mm_per_s": 1.4, "quadrupole_coupling_mm_per_s": 6.26, "Vzz_1e21_V_per_m2": -14.3, "asymmetry": 0, "Vzz_axis": "along c"}}}, "structure": {"cell": {"a": 4.793, "c": 4.74}, "sites": [["Ba", "1a", 0, 0, 0], ["Ag", "1d", "1/3", "2/3", 0.5], ["Sb", "1f", "2/3", "1/3", 0.5]], "relaxed_in": "r²SCAN+rVV10", "starting_structure": "a calculated one from the Alexandria database"}, "ground_state": {"method": "r²SCAN+rVV10", "program": "dft", "energy_above_hull_meV_per_atom": 33, "magnetic_order": "none"}, "notes_on_the_results": {"notes": ["By Löwdin's projections, Sb's valence shell holds 1.57 s and 4.05 p electrons, of which the p orbital along the axis of Vzz holds 1.42 electrons, and the two across it 1.31 each on average. These counts move charge from anions to cations, so they compare only between sites with like neighbours, and to about 0.03 electron. In our tests an imbalance of under 0.2 electron followed the gradient poorly. In a few test crystals an s electron was worth about −19 mm/s of shift, and a p electron +1.", "The remaining notes are on the crystal's structure and ground state.", "The crystal lies 33 meV per atom above another structure of this formula, one from the Materials Project in space group P6_3/mmc.", "In r²SCAN+rVV10, a gap as narrow as this crystal's is often half the real one, or less.", "Spin–orbit coupling takes the ground state's density of states at the Fermi level from 0.00 to 0.12 per eV per atom."]}, "run_times": {"this_property": ["r²SCAN+rVV10 single point with electric field gradients (3 atoms, 12,696 k-points): 17 s on 16 vCPUs (AMD EPYC).", "r²SCAN+rVV10 single point with electric field gradients (3 atoms, 17×17×17 k-mesh): 15 s on 4 vCPUs (AMD EPYC).", "r²SCAN+rVV10 single point (3 atoms, 14×14×14 k-mesh): 27 s on 4 vCPUs (Intel Xeon).", "Together these used 7.3 vCPU-minutes."]}}